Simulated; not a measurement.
{"formula": "Ca3Ga3Al", "space_group": "C2/m", "property": "Bader charges", "method": {"name": "r²SCAN, with Bader's analysis of the density", "program": "our DFT code", "known_error": "In our tests on over 100 crystals, our DFT code's and VASP's mean charges of an element differed by 0.01 e in the median, and by about 0.3 e at most, in perchlorates, where our DFT code's match a calculation with all the electrons."}, "notes": ["Sites are numbered by element in the order of the structure's list, and are given only where an element's atoms differ by 0.05 e or more.", "A Bader charge is not an oxidation state: in a salt it's usually smaller, and in an alloy it also counts how the atoms share the space.", "Our own script averages the atoms' charges, and gives any maximum of the density on a bond between two like atoms of a non-metal or metalloid to those atoms.", "Electrons between the atoms, as in an electride, count as an atom's unless the density has a maximum there."], "structure": {"cell": {"a": 11.102, "b": 4.445, "c": 14.686, "beta": 110.79}, "sites": [["Ca", "4i", 0.0261, 0, 0.3797], ["Ca", "4i", 0.1065, 0, 0.9228], ["Ca", "4i", 0.2437, 0, 0.2262], ["Ga", "4i", 0.372, 0, 0.4593], ["Ga", "4i", 0.3981, 0, 0.9241], ["Ga", "4i", 0.4574, 0, 0.7683], ["Al", "4i", 0.2599, 0, 0.599]], "relaxed_in": "r²SCAN", "starting_structure": "a calculated one from the Alexandria database"}, "values": {"mean_charges_e": {"Ca": 1.34, "Ga": -1.5, "Al": 0.49}, "charges_of_unlike_sites_e": {"Ga1": -1.53, "Ga2": -1.38, "Ga3": -1.59}, "mean_basin_volumes_Å3": {"Ca": 15.7, "Ga": 34.5, "Al": 18.7}}, "ground_state": {"method": "r²SCAN", "program": "our DFT code", "energy_above_hull_meV_per_atom": 4, "magnetic_order": "none"}, "run_times": {"this_property": ["Our DFT code, r²SCAN single point with Bader charges (14 atoms, 288 k-points): 18 s on 16 vCPUs (AMD EPYC)."]}}